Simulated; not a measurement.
{"material": "monolayer ZrSe₂ on Al(111)", "family": "contacts to monolayer semiconductors", "design": {"channel": "ZrSe2", "contact": "Al", "face": null}, "system": "monolayer ZrSe₂ on Al(111)", "channel": "ZrSe₂", "contact": "Al", "contact_structure": "fcc", "contact_face": "(111)", "method": "One unstrained sheet on a slab of the contact, relaxed in r²SCAN+rVV10 by our DFT code, with 0.1 eV of Gaussian smearing, from a structure that the learned potential PET-MAD had chosen and relaxed. The free sheet's HSE06 band edges, with spin–orbit shifts from r²SCAN in VASP, are placed by the electrostatic potential at the sheet's innermost atoms. The values are the cells' weighted mean.", "check_against_measurements": {"summary": "Against published spectra of 18 monolayers on clean conductors (such as those of Bruix et al.), hole barriers were 0.20 eV off (root mean square, and 0.64 at worst), and the change from one channel to another 0.13 eV off, while three monolayer transistors' electron barriers (Xing et al. and Liu et al.) were 0.16 to 0.63 eV under the calculated ones. The change from one contact to another is much less sure: in those spectra it was 0.23 eV off, no better than predicting no change (0.20), and in devices, mostly of thicker flakes that were calculated as one sheet, it was 0.34 eV off against 0.42, a gain that rests on one laboratory's series, with only 5 of 14 large calculated changes measured at half their size or more. One more measured contact gave no result, as its relaxation didn't settle. A later comparison, with one spectrum each of MoSSe, WSSe, PtTe₂, phosphorene, arsenene and PbI₂ (such as that of Sakano et al.), was worse: their hole barriers were 0.38 eV off (0.73 for phosphorene), and a change of channel 0.41 eV, against 0.73 for predicting none. Beyond those, only the dichalcogenides of Mo and W, PtSe₂, InSe and GaSe were compared. The other properties, the metallic compounds and most of the other contacts weren't.", "properties": {"electron barrier": {"bar": "missed, with an error of 0.23 eV in a change of contact in spectra, against 0.20 for predicting no change, though it met the bar in devices and, over all the spectra, for a change of channel", "least_change_taken_as_resolved": "0.45 eV"}, "hole barrier": {"bar": "missed, with an error of 0.23 eV in a change of contact in spectra, against 0.20 for predicting no change, though it met the bar in devices and, over all the spectra, for a change of channel", "least_change_taken_as_resolved": "0.45 eV"}}, "failed": {"a barrier's change between two contacts, against spectra": "an error in a change of 0.23 eV, against a bar of 0.40 and 0.20 for predicting no change, though it beat that against devices"}}, "limits": "This is an ideal, clean and static contact to an undoped sheet, unlike a metal that is evaporated straight onto one. The free sheet's edges are moved rigidly, which leaves out the contact's screening of the gap and the mixing of their states. Barriers read from transistors can be far lower. Only pure Fe, Co and Ni have spin, and no charge density wave is looked for, though a contact's free top layer can relax into one. The sheet can shift one thin slab's work function by up to about 0.3 eV.", "caution": "Some of these results are doubtful; see the notes after them.", "definitions": "The electron barrier is the sheet's conduction edge less the Fermi level, and the hole barrier the Fermi level less its valence edge. The spacing is between the two facing planes of atoms. The work of separation parts the two without letting either relax.", "free_sheet": {"structure": "1T", "lattice_A": [3.792, 3.792], "ionisation_energy_eV": 6.015, "electron_affinity_eV": 4.972}, "values": {"electron_barrier_eV": 0.24, "hole_barrier_eV": 0.803, "work_function_of_slab_underside_eV": 4.058, "vacuum_level_change_on_adding_sheet_eV": 0.984, "rigid_work_of_separation_J_per_m2": 0.609, "spacing_between_outer_planes_A": 2.776}, "cells": [{"contact_thickness": "4 planes", "contact_strains": [0.0164, 0.0164], "area_A2": 49.82, "weight": 0.5, "values": {"electron_barrier_eV": 0.233, "hole_barrier_eV": 0.809, "work_function_of_slab_underside_eV": 3.977, "vacuum_level_change_on_adding_sheet_eV": 1.038, "rigid_work_of_separation_J_per_m2": 0.661, "spacing_between_outer_planes_A": 2.77}, "largest_force_eV_per_A": 0.021, "structure_from_learned_potential": {"cell_A": [[7.585, 0.0, 0.0], [-3.792, 6.568, 0.0], [0.0, 0.0, 26.781]], "symbols": ["Zr", "Se", "Se", "Zr", "Se", "Se", "Zr", "Se", "Se", "Zr", "Se", "Se", "Al", "Al", "Al", "Al", "Al", "Al", "Al", "Al", "Al", "Al", "Al", "Al", "Al", "Al", "Al", "Al", "Al", "Al", "Al", "Al", "Al", "Al", "Al", "Al", "Al", "Al", "Al", "Al"], "positions_A": [[0.296, 5.765, 18.201], [0.283, 7.935, 19.781], [2.168, 6.859, 16.533], [-1.628, 9.048, 18.266], [-1.612, 11.26, 19.779], [0.223, 10.162, 16.595], [4.052, 5.791, 18.202], [4.039, 7.956, 19.781], [5.998, 6.894, 16.594], [2.149, 9.027, 18.2], [2.169, 11.239, 19.728], [4.073, 10.094, 16.596], [0.001, 0.015, 13.829], [2.695, 0.932, 13.986], [0.534, 2.837, 13.994], [-1.627, 4.694, 13.784], [5.403, 1.881, 13.823], [3.269, 3.756, 13.996], [1.089, 5.623, 13.83], [2.709, 5.317, 11.57], [-2.167, 6.256, 11.57], [-0.542, 1.564, 11.57], [4.876, 3.441, 11.57], [4.334, 0.626, 11.57], [2.167, 2.502, 11.57], [0.0, 4.379, 11.57], [1.625, 4.066, 9.297], [4.334, 5.005, 9.297], [5.959, 0.313, 9.297], [3.792, 2.19, 9.297], [-0.542, 5.943, 9.297], [1.084, 1.251, 9.297], [-1.084, 3.128, 9.297], [0.542, 2.815, 7.0], [3.251, 3.753, 7.0], [1.084, 5.63, 7.0], [2.709, 0.938, 7.0], [-1.625, 4.692, 7.0], [0.0, 0.0, 7.0], [5.418, 1.877, 7.0]]}, "structure_after_dft": {"cell_A": [[7.585, 0.0, 0.0], [-3.792, 6.568, 0.0], [0.0, 0.0, 26.781]], "symbols": ["Zr", "Se", "Se", "Zr", "Se", "Se", "Zr", "Se", "Se", "Zr", "Se", "Se", "Al", "Al", "Al", "Al", "Al", "Al", "Al", "Al", "Al", "Al", "Al", "Al", "Al", "Al", "Al", "Al", "Al", "Al", "Al", "Al", "Al", "Al", "Al", "Al", "Al", "Al", "Al", "Al"], "positions_A": [[0.286, 5.767, 18.229], [0.278, 7.943, 19.798], [2.166, 6.862, 16.599], [-1.627, 9.052, 18.285], [-1.618, 11.257, 19.798], [0.225, 10.162, 16.613], [4.055, 5.784, 18.229], [4.044, 7.958, 19.798], [5.991, 6.894, 16.614], [2.156, 9.039, 18.228], [2.166, 11.241, 19.753], [4.072, 10.103, 16.613], [-0.0, 0.012, 13.775], [2.698, 0.926, 13.927], [0.538, 2.83, 13.933], [-1.625, 4.691, 13.766], [5.408, 1.87, 13.773], [3.267, 3.749, 13.93], [1.095, 5.625, 13.776], [2.709, 5.317, 11.515], [-2.167, 6.256, 11.515], [-0.542, 1.564, 11.515], [4.876, 3.441, 11.515], [4.334, 0.626, 11.515], [2.167, 2.502, 11.515], [0.0, 4.379, 11.515], [1.625, 4.066, 9.33], [4.334, 5.005, 9.33], [5.959, 0.313, 9.33], [3.792, 2.19, 9.33], [-0.542, 5.943, 9.33], [1.084, 1.251, 9.33], [-1.084, 3.128, 9.33], [0.542, 2.815, 7.04], [3.251, 3.753, 7.04], [1.084, 5.63, 7.04], [2.709, 0.938, 7.04], [-1.625, 4.692, 7.04], [0.0, 0.0, 7.04], [5.418, 1.877, 7.04]]}}, {"contact_thickness": "5 planes", "contact_strains": [0.0164, 0.0164], "area_A2": 49.82, "weight": 0.5, "values": {"electron_barrier_eV": 0.246, "hole_barrier_eV": 0.796, "work_function_of_slab_underside_eV": 4.139, "vacuum_level_change_on_adding_sheet_eV": 0.93, "rigid_work_of_separation_J_per_m2": 0.556, "spacing_between_outer_planes_A": 2.782}, "largest_force_eV_per_A": 0.002, "structure_from_learned_potential": {"cell_A": [[7.585, 0.0, 0.0], [-3.792, 6.568, 0.0], [0.0, 0.0, 29.064]], "symbols": ["Zr", "Se", "Se", "Zr", "Se", "Se", "Zr", "Se", "Se", "Zr", "Se", "Se", "Al", "Al", "Al", "Al", "Al", "Al", "Al", "Al", "Al", "Al", "Al", "Al", "Al", "Al", "Al", "Al", "Al", "Al", "Al", "Al", "Al", "Al", "Al", "Al", "Al", "Al", "Al", "Al", "Al", "Al", "Al", "Al", "Al", "Al", "Al"], "positions_A": [[-0.549, 1.551, 20.551], [-0.534, 3.763, 22.064], [1.301, 2.663, 18.879], [-2.42, 4.832, 20.486], [-2.431, 7.005, 22.064], [-0.548, 5.929, 18.82], [3.228, 1.53, 20.484], [3.244, 3.742, 22.013], [5.152, 2.596, 18.881], [1.336, 4.861, 20.484], [1.324, 7.026, 22.064], [3.284, 5.964, 18.878], [-0.013, -0.009, 16.271], [2.691, 0.943, 16.104], [0.557, 2.818, 16.273], [-1.62, 4.684, 16.105], [5.409, 1.897, 16.27], [3.247, 3.758, 16.064], [1.086, 5.645, 16.106], [2.709, 5.317, 13.85], [-2.167, 6.256, 13.85], [-0.542, 1.564, 13.85], [4.876, 3.441, 13.85], [4.334, 0.626, 13.85], [2.167, 2.502, 13.85], [0.0, 4.379, 13.85], [1.625, 4.066, 11.573], [4.334, 5.005, 11.573], [5.959, 0.313, 11.573], [3.792, 2.19, 11.573], [-0.542, 5.943, 11.573], [1.084, 1.251, 11.573], [-1.084, 3.128, 11.573], [0.542, 2.815, 9.301], [3.251, 3.753, 9.301], [1.084, 5.63, 9.301], [2.709, 0.938, 9.301], [-1.625, 4.692, 9.301], [0.0, 0.0, 9.301], [5.418, 1.877, 9.301], [-0.542, 1.564, 7.0], [2.167, 2.502, 7.0], [0.0, 4.379, 7.0], [-2.167, 6.256, 7.0], [4.876, 3.441, 7.0], [2.709, 5.317, 7.0], [4.334, 0.626, 7.0]]}, "structure_after_dft": {"cell_A": [[7.585, 0.0, 0.0], [-3.792, 6.568, 0.0], [0.0, 0.0, 29.064]], "symbols": ["Zr", "Se", "Se", "Zr", "Se", "Se", "Zr", "Se", "Se", "Zr", "Se", "Se", "Al", "Al", "Al", "Al", "Al", "Al", "Al", "Al", "Al", "Al", "Al", "Al", "Al", "Al", "Al", "Al", "Al", "Al", "Al", "Al", "Al", "Al", "Al", "Al", "Al", "Al", "Al", "Al", "Al", "Al", "Al", "Al", "Al", "Al", "Al"], "positions_A": [[-0.547, 1.555, 20.544], [-0.538, 3.761, 22.06], [1.305, 2.661, 18.874], [-2.43, 4.836, 20.486], [-2.433, 7.012, 22.06], [-0.547, 5.933, 18.86], [3.236, 1.545, 20.486], [3.246, 3.744, 22.018], [5.154, 2.606, 18.874], [1.346, 4.852, 20.487], [1.33, 7.028, 22.059], [3.277, 5.966, 18.875], [-0.013, -0.019, 16.162], [2.703, 0.936, 16.036], [0.564, 2.814, 16.164], [-1.62, 4.688, 16.037], [5.407, 1.897, 16.164], [3.25, 3.754, 16.026], [1.084, 5.636, 16.036], [2.709, 5.317, 13.812], [-2.167, 6.256, 13.812], [-0.542, 1.564, 13.812], [4.876, 3.441, 13.812], [4.334, 0.626, 13.812], [2.167, 2.502, 13.812], [0.0, 4.379, 13.812], [1.625, 4.066, 11.571], [4.334, 5.005, 11.571], [5.959, 0.313, 11.571], [3.792, 2.19, 11.571], [-0.542, 5.943, 11.571], [1.084, 1.251, 11.571], [-1.084, 3.128, 11.571], [0.542, 2.815, 9.337], [3.251, 3.753, 9.337], [1.084, 5.63, 9.337], [2.709, 0.938, 9.337], [-1.625, 4.692, 9.337], [0.0, 0.0, 9.337], [5.418, 1.877, 9.337], [-0.542, 1.564, 7.076], [2.167, 2.502, 7.076], [0.0, 4.379, 7.076], [-2.167, 6.256, 7.076], [4.876, 3.441, 7.076], [2.709, 5.317, 7.076], [4.334, 0.626, 7.076]]}}], "notes_on_the_results": {"known_limit": "For monolayer ZrSe₂ on Al(111), the barriers depend on where in the sheet its HSE06 edges are lined up. If r²SCAN+rVV10's potential is read at the face that is away from the contact, in place of the innermost atoms, the electron barrier is about 0.19 eV lower, and the hole barrier as much higher, which is 18% of the sheet's gap. Which reading is the better is untested here, so that is an uncertainty, and not a correction. Both come from the same runs of our DFT code, and differ because the contact doesn't shift the potential evenly through the sheet.", "notes": ["in the slab's own method the sheet's conduction edge lies at +0.06 eV from the Fermi level, so with 0.1 eV of smearing electrons enter that band and hold the Fermi level there; the electron barrier uses HSE06's edge with its spin–orbit shift, which lies at +0.18 eV from that one"]}, "run_times": ["starting structure from the learned potential PET-MAD, 2 runs (40 to 47 atoms): 20 to 28 s each on 16 vCPUs (Intel Xeon).", "r²SCAN+rVV10 relaxation in our DFT code, 2 runs (40 to 47 atoms): 183 to 206 s each on 16 vCPUs (Intel Xeon).", "r²SCAN+rVV10 single point in our DFT code, 2 runs (40 to 47 atoms): 60 to 74 s each on 16 vCPUs (AMD EPYC).", "r²SCAN+rVV10 single points on the whole and its two parts in our DFT code, 2 runs (40 to 47 atoms): 48 to 148 s each on 16 vCPUs (AMD EPYC, Intel Xeon)."]}